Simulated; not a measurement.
{"formula": "VMoF6", "space_group": "Fm-3m", "property": "band gap", "method": {"name": "HSE06, without phonons or spin–orbit coupling", "program": "dft", "known_error": "In our tests on 44 magnetic insulators of 3d metals, HSE06 missed the measured gap, mostly an edge of absorption, by 0.7 eV on average, and was usually too wide."}, "notes": ["The least direct gap is taken within one spin.", "HSE06 can hold up moments and open a false gap in a compound that is really a metal, as many with one d electron or a mixed valence are.", "An atomic sphere holds only a third to three quarters of a 4d or 5d ion's spin.", "The remaining notes are on the crystal's structure and ground state.", "The gap in r²SCAN+U may be too narrow, but a U on Mo or W can also open a gap in a crystal that is really a metal.", "r²SCAN+U can choose the wrong magnetic order, or give one to a crystal that really has none."], "caution": "Some of these results are doubtful; see the notes after them.", "values": {"band_gap_eV": 2.32, "gap_type": "between opposite spins", "valence_top_at": "X", "conduction_bottom_at": "Γ", "least_direct_gap_eV": 3.65, "least_direct_gap_at": "X", "sizes_of_the_largest_moments_within_atomic_spheres_μB": {"Mo": 1.74, "V": 1.53}}, "structure": {"cell": {"a": 7.98}, "sites": [["V", "4a", 0, 0, 0], ["Mo", "4b", 0.5, 0.5, 0.5], ["F", "24e", 0.2424, 0, 0]], "relaxed_in": "r²SCAN+U (U = 1 eV on V and 2.7 eV on Mo)", "starting_structure": "a calculated one, made by putting other elements into a structure from the Materials Project or the Crystallography Open Database and relaxing it with the learned potential PET-OMat"}, "ground_state": {"method": "r²SCAN+U", "program": "dft", "energy_above_hull_meV_per_atom": 27, "band_gap_eV": 1.65, "magnetic_order": "ferrimagnetic"}, "notes_on_the_results": {"notes": ["Those differ slightly, which adds to the error of any difference between the runs, and can by itself fail a check.", "The valence top is in the majority spin, and the conduction bottom in the other.", "HSE06's state is the lower of two that were found with the d or f orbitals filled differently, by 110 meV per atom.", "The remaining notes are on the crystal's structure and ground state.", "The crystal lies 27 meV per atom above another structure of this formula, one built by analogy with a form of CrMoF₆, in space group R-3."]}, "run_times": {"this_property": ["HSE06 single point (8 atoms, 4×4×4 k-mesh, spin-polarised): 22 s on 16 vCPUs (AMD EPYC 9R45).", "PBEsol+U single point (8 atoms, 3×3×3 k-mesh, spin-polarised): 8 s on 4 vCPUs (Intel Xeon).", "PBEsol+U search for the lowest filling of the orbitals (8 atoms, 3×3×3 k-mesh, spin-polarised, light settings): 31 s on 4 vCPUs (Intel Xeon 6975P-C).", "PBEsol+U single point, 5 runs (8 atoms, 3×3×3 k-mesh, spin-polarised): 4 to 19 s each on 4 vCPUs, summing to 53 s.", "HSE06 single point (8 atoms, 4×4×4 k-mesh, spin-polarised): 17 s on 16 vCPUs (AMD EPYC).", "Together these used 17 vCPU-minutes."]}}